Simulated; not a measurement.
{"formula": "Ca3Th2PuN6", "space_group": "C2/m", "property": "magnetic ground state among collinear orders", "method": {"name": "r²SCAN", "program": "dft", "known_error": "On compounds of Ce, Yb and the actinides in our tests, it told rightly whether a magnet has a net moment or is an antiferromagnet in 29 of 41, and gave moments to 30 of 43 that have no magnetic order."}, "notes": ["The moments are spins alone, and a site's is that within a sphere whose radius is about 0.4 of its atom's shortest bond.", "A label such as N2 counts that element's sites, in the structure's order.", "The values with spin–orbit coupling rest on a further run, with no atom moved and the spins started along c. All the others leave it out. A small change in an actinide's spin doesn't show that the coupling matters little.", "A partly filled 5f shell has several states in r²SCAN, and a calculation can end in one that is up to 0.1 eV per atom above the lowest, with another gap and another ranking of the magnetic orders.", "The moments on plutonium are the spins alone, without the orbital moment, which opposes the spin and is usually as large or larger. The real moments on plutonium, and their order, may be quite different, or they may vanish.", "r²SCAN puts the filled 5f levels of plutonium too high and the empty ones too low, so the real gap may be much wider than r²SCAN's.", "With spin–orbit coupling a gap in r²SCAN is usually too narrow, so it needn't be nearer the real one than the gap without."], "caution": "Some of these results are doubtful; see the notes after them.", "structure": {"cell": {"a": 6.249, "b": 10.845, "c": 6.131, "beta": 109.87}, "sites": [["Ca", "2a", 0, 0, 0], ["Ca", "4g", 0, 0.3379, 0], ["Th", "4h", 0, 0.1661, 0.5], ["Pu", "2d", 0, 0.5, 0.5], ["N", "4i", 0.247, 0, 0.7257], ["N", "8j", 0.2345, 0.3386, 0.722]], "relaxed_in": "r²SCAN", "starting_structure": "a calculated one from the Alexandria database"}, "values": {"magnetic_order": "antiferromagnetic", "kind_of_order_is_decided_in_this_method": false, "net_moment_μB_per_formula_unit": 0.0, "site_moments_μB": {"Pu": [3.69, -3.69], "N2": [0.04, -0.04]}, "with_spin_orbit": {"sizes_of_spin_moments_μB": {"Pu": 3.49}}, "without_it_on_the_same_k_points": {"sizes_of_spin_moments_μB": {"Pu": 3.69}}, "list_of_orders": [{"order": "the ground state's order (spins opposed in all of the Pu–Pu pairs at 6.13 Å, 2/3 at 6.25 Å and none at 7.11 Å)", "energy_meV_per_magnetic_atom": -0.4}, {"order": "parallel spins", "energy_meV_per_magnetic_atom": 0}, {"order": "spins opposed in none of the Pu–Pu pairs at 6.13 Å, 2/3 at 6.25 Å and all at 7.11 Å", "energy_meV_per_magnetic_atom": 0.0}, {"order": "spins opposed in all of the Pu–Pu pairs at 6.13 Å, none at 6.25 Å and all at 7.11 Å", "energy_meV_per_magnetic_atom": 0.5}]}, "ground_state": {"method": "r²SCAN", "program": "dft", "energy_above_hull_meV_per_atom": 21}, "notes_on_the_results": {"notes": ["By their coarse meshes of k-points, the list's energies can be several meV off.", "The magnetic order is undecided, since the lowest states are too close to rank with confidence. One of them has a net moment of 4.0 μB per formula unit, and the values are for another. Spins are opposed in all of the Pu–Pu pairs at 6.13 Å and in 2/3 at 6.25 Å. The spins form alternating (1 1 −1) layers, 4.6 Å apart. With its spins parallel, the net moment is 4.00 μB per formula unit, which counts the spin outside the spheres too.", "This is the lowest state found from six collinear starts. The list's distances and energies, per Pu, are from rougher runs with fewer k-points, on the structure relaxed from parallel spins. With the full k-points, and relaxed only where that promised a gain, this state lies 0.4 meV per Pu below parallel spins. Relaxing this order promised next to no gain, so its structure is the one to which the parallel start relaxed. The gap depends on the order: in r²SCAN and on the same k-points, another state, with a net moment of 4.0 μB per formula unit, has a gap that is 0.22 eV narrower. The list leaves out further states, from +2.0 up.", "A run with spin–orbit coupling can settle in several states, so it was started both afresh and from the saved density of a run without the coupling. The start from the density gives the values with the coupling, since it ended 23 meV per Pu atom below the fresh start, which had a gap of 0.89 eV. These starts can't rule out a still lower state. Each run that read the density was on the DFT code, and its time includes a repeat of the run that saved it."]}}